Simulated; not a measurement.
{"property": "capture of carriers at a defect's level", "host": "α-Al₂O₃", "formula": "Al2O3", "space_group": "R-3c", "defect": "C on a site of Al next to C on a site of Al", "symbol": "C_Al–C_Al", "level": "(-1/-2)", "method": "Every value is calculated by DFT, and not measured, in our plane-wave PAW DFT code. Each is under its method's name: the screened hybrid HSE06; DD-r²SCAN, which is r²SCAN with a share of 1/ε∞ = 0.322 of unscreened exact exchange; the middle-range hybrid HISS; or plain r²SCAN, whose gap is too narrow. The cell has 190 sites, on r²SCAN's lattice, with one mean-value k-point and smooth cutoffs centred on 510 eV (HSE06 and HISS) and 540 eV (DD-r²SCAN and r²SCAN). Each charge's start came from a search of many sites, shapes and spins in r²SCAN and HSE06, on an earlier build. HSE06 relaxed those starts. To find two states that a downhill path joins, one charge's structure is then given the other charge and relaxed. Each method relaxed both states at those spins, and followed each along the line through the minima, with closed shells kept unpolarised. Lower electronic states were searched for at both minima's structures, and not at the other points. The points take a looser SCF tolerance than the default, which moved a test's energy by under 0.2 meV. Where the carrier leaves its orbital on the defect, the difference of the two curves is extended as a straight line. Levels have Kumagai and Oba's correction (Phys. Rev. B 89, 195205), and count from that method's own band edges. The ions beyond the cell are added, as a second vibration that a point charge displaces, to the relaxation energies, Huang–Rhys factors, light, barriers and cross-sections. Cross-sections follow Alkauskas, Yan and Van de Walle (Phys. Rev. B 90, 075202), on each method's anharmonic curves. All take HSE06's electron–phonon coupling with the bands within 26 meV of the edge, uncorrected for the cell's charge, and a point charge's Sommerfeld factor at HSE06's harmonic mean mass. That analysis is by our own code. There is no spin–orbit coupling, dispersion term, vibrational entropy or narrowing of the gap by vibrations.", "lab_check": {"result": "This kind missed most of the marks that were set before it was compared with measurements. Only its levels passed. The figures are HSE06's, mostly for Si, Ge and GaN, and no gate oxide or silicon nitride was checked.", "levels": "Passed in HSE06 and DD-r²SCAN, and missed in the other two. 55 of 57 were found, and missed by 0.13 eV on average (10% of the gap), and by up to 0.67. DD-r²SCAN's missed by 0.13, HISS's by 0.18 and r²SCAN's by 0.28. Differences within a host missed by 0.14 eV, which is 90% of their mean size, though those over 0.2 eV had the right sign in 93% of pairs. The only three in oxides (Ga₂O₃ and ZnO) were all about 0.4 eV too shallow (34 to 71% of their depth). HSE06's gaps of GaN and AlN are 8% too narrow, and the other hybrids' 5 to 16% too wide. Oxides' gaps may be further off.", "relaxation_energies": "Missed. 20 were too large by 0.17 eV on average (53% of the measured mean), as an offset and not a factor, and the other hybrids' were larger still. In GaN about 0.07 eV of that comes from how the measured ones are defined. Changes within a host were good to 28%, and those over 0.1 eV had the right sign in 96% of pairs. Ten phonon energies were 37% too low, largely as they leave out the ions beyond the cell.", "light": "Missed. All 16 energies were too low, by 0.45 eV on average (17%; DD-r²SCAN's missed by 12% and HISS's by 11%) and by up to 1.3 in ZnO, though changes over 0.2 eV within a host all had the right sign. Ten widths in GaN were within 11% on average, but their order was unreliable.", "cross_sections": "Missed badly. 30 of 44 got a value. The 16 that release under three times their relaxation energy were off by a median factor of 10, and by up to 10⁵. The other 14 were off by a median factor of about 6,000, and by up to 10¹⁰ or more, nearly all too low, as were all 7 at attractive centres.", "barriers": "Missed. The cross-sections' own had a value for only 11, which missed by 0.02 eV on average, or as much as their size. Of the 16 classical barriers on the curves, 8 were under 0.1 eV, and the rest were 0.12 to 2.3 eV. So a high barrier or a small cross-section here doesn't show that the real capture is slow."}, "known_error": "A random sample, of 69 levels of 25 defects, was repeated in HSE06 in a cell about twice as large, at one k-point. In gaps over 2 eV the levels moved by 0.3% of the gap on average, the relaxation energies by 1.5% of their mean and the barriers by 5% of theirs. In narrower gaps those were 1.3%, 7% and 27%, the last mostly in a few cases. Cross-sections typically moved under twofold, but at worst by over 10⁵ (in Ge). By the later, fuller set of those repeats, about one in nine distances between the minima, and one in seven Huang–Rhys factors, moved by 10% or more. Searching 26 crossings in all coordinates changed their barriers by about 20% of their mean, and lowered 5 by over 0.1 eV. In a small cell, VASP's HSE06 repeated 172 sums of the two relaxation energies to 0.3% of their mean in the wider gaps, and to 0.5% in the narrower. In one more it ended in another electronic state, and was 55% higher. A barrier that rests on an extended curve is rough. Searching 61 defects again, with three times the random moves, found a lower state at 7 of their 183 stable charges (4%).", "definitions": "Q is the mass-weighted distance along the straight line from the higher charge's minimum (x = 0) to the lower's (x = 1). A charge's relaxation energy is its energy at the other's structure above its own minimum. Its phonon energy is from the cell's curvature along Q about that minimum, and its Huang–Rhys factor counts the phonons in its relaxation. A barrier on the curves is the least classical energy at which the two states meet, with the carrier at its band's edge. Tunnelling or a crossing off the line can make a real activation energy far lower, and a repulsive centre's field adds to it. Marcus's is (released − λ)²/4λ, for the mean relaxation energy λ, where the two are within twofold. A capture is inverted if it releases more than the final charge's relaxation energy. Light's energies are vertical ones, between the level and that band's edge. They're given where they lie in the gap and both charges keep the carrier on the defect, and don't show that it glows. A width is at half height, for a Gaussian. It takes one vibration along the line for all those in the cell, and so is narrower than they would give wherever soft and stiff ones both take part. A cross-section is for direct capture by many phonons alone, into one final structure, and is the coefficient over √(3kT/m), with the density-of-states mass. It leaves out capture through excited or hydrogen-like states, other vibrations, Auger capture and light, so a real one can be far larger. The carrier is taken to be in its band, though many oxides trap holes by themselves. A host's atom between the sites, with an empty site beside it, has sometimes just swung aside by about 1 Å, with its bonds whole. A small v is a vacancy.", "notes_with_values_in_HSE06_unless_they_name_another_method": ["Some of these results are doubtful; see the notes after them."], "band_gap_eV": {"HSE06": 8.11, "DD-r²SCAN": 10.15, "HISS": 9.45, "r²SCAN": 7.15}, "level_above_valence_band_eV": {"HSE06": 6.31, "DD-r²SCAN": 7.5, "HISS": 7.05, "r²SCAN": 5.48}, "distance_between_the_minima_u½Å": {"HSE06": 1.77, "DD-r²SCAN": 1.75, "HISS": 1.74, "r²SCAN": 1.8}, "longest_move_of_an_atom_Å": {"HSE06": 0.25, "DD-r²SCAN": 0.24, "HISS": 0.25, "r²SCAN": 0.24}, "part_of_each_relaxation_energy_from_ions_beyond_the_cell_eV": 0.39, "states": [{"charge": -1, "net_spin_μB": 1, "structure_in_HSE06": "One Al lies between the sites, with 6 O at 1.90 to 1.93 Å. One C lies 0.91 Å from a 6-fold site of Al, with 3 O at 1.39 to 1.43 Å and 1 C at 1.49 Å. One C lies 0.63 Å from a 6-fold site of Al, with 2 O at 1.39 to 1.40 Å and 1 C at 1.49 Å. A 6-fold site of Al is empty, 1.87 Å from the Al and 5.59 Å from the C. A 6-fold site of Al is empty, 1.97 Å from the Al, 1.74 Å from the C and 3.22 Å from the C. The two empty sites are 3.85 Å apart.", "relaxation_energy_eV": {"HSE06": 1.91, "DD-r²SCAN": 2.02, "HISS": 1.97, "r²SCAN": 1.95}, "phonon_energy_meV": {"HSE06": 64, "DD-r²SCAN": 67, "HISS": 67, "r²SCAN": 65}, "Huang_Rhys_factor": {"HSE06": 27.0, "DD-r²SCAN": 28.0, "HISS": 27.0, "r²SCAN": 28.0}}, {"charge": -2, "net_spin_μB": 0, "structure_in_HSE06": "One Al lies between the sites, with 6 O at 1.90 to 1.93 Å. One C lies 0.83 Å from a 6-fold site of Al, with 3 O at 1.41 to 1.45 Å and 1 C at 1.50 Å. One C lies 0.70 Å from a 6-fold site of Al, with 1 C at 1.50 Å and 2 O at 1.53 Å. A 6-fold site of Al is empty, 1.88 Å from the Al and 5.67 Å from the C. A 6-fold site of Al is empty, 1.97 Å from the Al, 1.82 Å from the C and 3.33 Å from the C. The two empty sites are 3.85 Å apart.", "relaxation_energy_eV": {"HSE06": 1.78, "DD-r²SCAN": 1.9, "HISS": 1.86, "r²SCAN": 1.8}, "phonon_energy_meV": {"HSE06": 62, "DD-r²SCAN": 64, "HISS": 64, "r²SCAN": 61}, "Huang_Rhys_factor": {"HSE06": 26.0, "DD-r²SCAN": 27.0, "HISS": 27.0, "r²SCAN": 27.0}}], "electron_capture": {"reaction": "C_Al–C_Al(-1) + e⁻ → C_Al–C_Al(-2)", "centre": "repulsive", "energy_released_eV": {"HSE06": 1.81, "DD-r²SCAN": 2.65, "HISS": 2.4, "r²SCAN": 1.67}, "barrier_on_the_curves_eV": {"HSE06": 0.0, "DD-r²SCAN": 0.09, "HISS": 0.04, "r²SCAN": 0.0}, "Marcus's_barrier_eV": {"HSE06": 0.0, "DD-r²SCAN": 0.06, "HISS": 0.03, "r²SCAN": 0.01}, "emitted_light_eV": {"DD-r²SCAN": 0.75, "HISS": 0.53}, "absorbed_light_that_frees_the_carrier_eV": {"HSE06": 3.72, "DD-r²SCAN": 4.67, "HISS": 4.37, "r²SCAN": 3.63}, "direct_multiphonon_cross_section_at_300_K_cm²": {"HSE06": 5.5e-18, "DD-r²SCAN": 1e-18, "HISS": 2.3e-18, "r²SCAN": 5.3e-18}, "its_range_among_the_hybrids_in_decades": 0.7, "in_HSE06": {"coupling_eV_per_u½Å": 0.013, "coupling_taken_at": "C_Al–C_Al(-2)", "Sommerfeld_factor_at_300_K": 0.011, "coefficient_at_300_K_cm³_per_s": 1e-10, "cross_section_cm²": {"150 K": 1.6e-18, "450 K": 8.9e-18}, "its_activation_energy_near_300_K_eV": 0.04}}, "hole_capture": {"reaction": "C_Al–C_Al(-2) + h⁺ → C_Al–C_Al(-1)", "centre": "attractive", "energy_released_eV": {"HSE06": 6.31, "DD-r²SCAN": 7.5, "HISS": 7.05, "r²SCAN": 5.48}, "barrier_rests_on_an_extended_curve_in": "HSE06 and DD-r²SCAN", "barrier_on_the_curves_eV": {"HSE06": "over 2.5", "DD-r²SCAN": "over 2.5", "HISS": "over 2.5"}, "Marcus's_barrier_eV": {"HSE06": "over 2.5", "DD-r²SCAN": "over 2.5", "HISS": "over 2.5", "r²SCAN": 1.73}, "emitted_light_eV": {"HSE06": 4.4, "DD-r²SCAN": 5.48, "HISS": 5.08, "r²SCAN": 3.53}, "its_width_at_0_K_eV": {"HSE06": 0.87, "DD-r²SCAN": 0.91, "HISS": 0.9, "r²SCAN": 0.87}, "absorbed_light_that_frees_the_carrier_eV": {"HSE06": 8.09, "DD-r²SCAN": 9.4, "HISS": 8.91}, "doubts_on_the_cross_section": "In HSE06 the capture releases over three times its relaxation energy, where one vibration gives far too little, and other routes usually take over. An attractive centre often captures much faster through its hydrogen-like states.", "direct_multiphonon_cross_section_at_300_K_cm²": {"HSE06": "under 1e-24", "DD-r²SCAN": "under 1e-24", "HISS": "under 1e-24", "r²SCAN": "under 1e-24"}, "in_HSE06": {"coupling_eV_per_u½Å": 0.0009, "coupling_taken_at": "C_Al–C_Al(-1)", "Sommerfeld_factor_at_300_K": 31.0}}, "agreement_between_methods": {"the_level_lies": {"in the gap's upper half": "HSE06, DD-r²SCAN, HISS and r²SCAN"}, "the_lower_barrier_on_the_curves_is": {"the electron's": "HSE06, DD-r²SCAN, HISS and r²SCAN"}, "the_electron's_capture_is": {"inverted": "HSE06, DD-r²SCAN and HISS", "not inverted": "r²SCAN"}, "the_hole's_capture_is": {"inverted": "HSE06, DD-r²SCAN, HISS and r²SCAN"}, "range_of_λ_among_the_hybrids_as_percent_of_its_mean": 6}, "atoms_in_HSE06": {"orbital_that_takes_the_carrier": "By Löwdin's projections at x = 0.5 and one k-point, which can make like atoms differ, it has 66% on C2 (mostly p), 11% on O12 (mostly p) and 5% on O2 (mostly p), and 1% on the half of the atoms that is furthest from the defect.", "bonds_and_near_distances_that_change_most_Å_from_-1_to_-2": ["O2–C2 1.389 → 1.526", "O4–C2 1.403 → 1.531", "O2–Al3 2.138 → 2.017", "Al2–O4 2.018 → 1.911", "O2–Al5 2.194 → 2.118", "Al4–O4 2.006 → 1.935"], "columns": "atom | place at x = 0, in Å from the defect's middle | move to x = 1, in Å | moments at x = 0 and 1, in μB | Bader charges likewise", "nearest_atoms": ["Al1 | 0.07 0.00 1.80 | 0.00 0.00 -0.01 | 0.00 0.00 | 2.58 2.58", "C1 | 0.02 0.01 -1.91 | -0.01 0.00 -0.09 | 0.03 0.00 | 1.61 1.47", "C2 | -0.23 -0.02 -3.38 | 0.10 0.00 -0.11 | 0.56 0.00 | 1.11 0.55", "O1 | 0.74 1.14 -1.54 | -0.01 0.00 -0.04 | 0.00 0.00 | -1.43 -1.44", "O2 | -0.76 -1.26 -3.69 | -0.06 -0.11 0.04 | 0.09 0.00 | -1.45 -1.46", "O3 | 0.67 -1.16 -1.52 | 0.00 0.01 -0.03 | 0.00 0.00 | -1.43 -1.44", "O4 | -0.88 1.18 -3.71 | -0.09 0.06 0.03 | 0.07 0.00 | -1.47 -1.48", "O5 | -1.32 0.07 -1.42 | -0.01 -0.01 -0.03 | 0.03 0.00 | -1.40 -1.41", "O6 | 1.00 1.38 2.73 | 0.00 0.00 0.00 | 0.00 0.00 | -1.72 -1.72", "O7 | -1.59 0.12 2.74 | 0.00 0.00 0.00 | 0.00 0.00 | -1.72 -1.72", "O8 | 0.80 -1.49 2.73 | 0.00 0.00 0.00 | 0.00 0.00 | -1.72 -1.72", "O9 | 1.71 -0.11 0.80 | 0.00 0.00 0.00 | 0.00 0.00 | -1.72 -1.72", "O10 | -0.66 1.49 0.81 | 0.00 0.00 0.00 | 0.00 0.00 | -1.72 -1.72", "O11 | -0.86 -1.37 0.81 | 0.00 0.00 0.00 | 0.00 0.00 | -1.72 -1.72", "O12 | 1.98 0.14 -3.72 | 0.25 -0.01 0.04 | 0.12 0.00 | -1.64 -1.71", "Al2 | -2.35 1.37 -2.35 | 0.01 -0.01 -0.01 | 0.01 0.00 | 2.58 2.58", "Al3 | 0.06 -2.73 -2.36 | -0.03 0.03 -0.03 | 0.00 0.00 | 2.59 2.59", "Al4 | -2.34 1.36 -5.07 | 0.00 0.00 0.02 | 0.00 0.00 | 2.58 2.58", "Al5 | 0.09 -2.73 -5.08 | -0.03 0.04 0.03 | 0.01 0.00 | 2.58 2.58"]}, "curves_in_HSE06": {"columns": "x | Q in u½Å | the cell's energy in eV above its own minimum, of C_Al–C_Al(-1) | of C_Al–C_Al(-2). Brackets mark a point that the curve leaves out, as one charge's electrons are changing their state there or before it, and a dash one that wasn't obtained.", "points": ["-1.33 | -2.36 | 2.585 | (5.820)", "-0.96 | -1.71 | 1.388 | (4.536)", "-0.62 | -1.10 | 0.594 | 3.372", "-0.30 | -0.53 | 0.139 | 2.283", "0.00 | 0.00 | 0.000 | 1.387", "0.25 | 0.44 | 0.097 | 0.791", "0.50 | 0.89 | 0.387 | 0.354", "0.75 | 1.33 | 0.863 | 0.089", "1.00 | 1.77 | 1.515 | 0.000", "1.31 | 2.33 | 2.558 | 0.140", "1.65 | 2.93 | 3.923 | 0.596", "2.00 | 3.55 | 5.549 | 1.393", "2.38 | 4.21 | (7.431) | 2.591"]}, "host_crystal": {"primitive_cell_Å": ["-4.7596 0.0000 0.0000", "2.3798 -4.1219 0.0000", "-2.3798 1.3740 4.3321"], "supercell_matrix": [[-2, -3, -1], [0, 2, -1], [3, 0, -1]], "nearest_image_Å": 12.7, "means_over_directions_in_r²SCAN": {"optical_permittivity": 3.1, "static_permittivity": 10.1, "mean_longitudinal_optical_phonon_meV": 108}, "masses_of_one_band_and_valley_in_HSE06": {"electron": {"density_of_states": 0.38, "harmonic_mean": 0.38}, "hole": {"density_of_states": 2.1, "harmonic_mean": 0.9}}}, "notes_on_the_results": {"notes_with_values_in_HSE06_unless_they_name_another_method": ["C_Al–C_Al(-1) is never the lowest charge (a negative U), by at least 0.37 eV: 0 and -2 are equal at 5.38 eV from the valence band's edge.", "This C_Al–C_Al(-2) lies 1.30 eV above the lowest that was found at that charge, and so is metastable. The level between the two charges' lowest states is at 5.01 eV from the valence band's edge."]}, "run_times": ["HSE06 relaxation and search for lower electronic states in our DFT code, 4 runs (190 atoms): 19 to 30 s each on one H100.", "HSE06 in our DFT code: both charges' relaxations, the points of both curves, and the searches for lower electronic states (190 atoms): 164 s on one H100.", "HSE06 relaxation of the perfect supercell, and band edges in the primitive cell, in our DFT code (190 atoms): 22 s on one H200.", "HSE06 electron–phonon couplings with the band edges in our DFT code (190 atoms): 114 s on one H100.", "DD-r²SCAN in our DFT code: both charges' relaxations, the points of both curves, and the searches for lower electronic states (190 atoms): 186 s on one H100.", "DD-r²SCAN relaxation of the perfect supercell, and band edges in the primitive cell, in our DFT code (190 atoms): 14 s on one H200.", "HISS in our DFT code: both charges' relaxations, the points of both curves, and the searches for lower electronic states (190 atoms): 194 s on one H100.", "HISS relaxation of the perfect supercell, and band edges in the primitive cell, in our DFT code (190 atoms): 28 s on one H200.", "r²SCAN in our DFT code: both charges' relaxations, the points of both curves, and the searches for lower electronic states (190 atoms): 550 s on 32 vCPUs (Intel Xeon 6975P-C).", "r²SCAN relaxation of the perfect supercell, and band edges in the primitive cell, in our DFT code (190 atoms): 12 s on 32 vCPUs (AMD EPYC)."]}